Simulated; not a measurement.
{"formula": "Ba3CeNi2O8", "space_group": "P-3m1", "property": "magnetic ground state among collinear orders", "method": {"name": "r²SCAN+U (U = 1 eV on Ce and 2.4 eV on Ni)", "program": "dft", "known_error": "On oxides and halides with a U in our tests, it told rightly whether a magnet has a net moment or is an antiferromagnet in 158 of 184, missed measured ordered moments by 0.3 μB on average, and gave an order to 10 of 11 that really have none."}, "notes": ["The moments are spins alone, and a site's is that within a sphere whose radius is about 0.4 of its atom's shortest bond.", "A label such as O1 counts that element's sites, in the structure's order.", "In our tests on oxides, the gap in r²SCAN with a U missed measured ones by 0.5 eV on average, and was about as often too wide as too narrow."], "caution": "Some of these results are doubtful; see the notes after them.", "structure": {"cell": {"a": 5.954, "c": 7.544}, "sites": [["Ba", "1a", 0, 0, 0], ["Ba", "2d", "1/3", "2/3", 0.3409], ["Ce", "1b", 0, 0, 0.5], ["Ni", "2d", "1/3", "2/3", 0.7901], ["O", "2d", "1/3", "2/3", 0.0208], ["O", "6i", 0.1703, 0.8297, 0.6798]], "relaxed_in": "r²SCAN+U (U = 1 eV on Ce and 2.4 eV on Ni)", "starting_structure": "a calculated one from the Alexandria database"}, "values": {"magnetic_order": "antiferromagnetic", "kind_of_order_is_decided_in_this_method": true, "net_moment_μB_per_formula_unit": 0.0, "site_moments_μB": {"Ni": [1.83, -1.83], "O1": [0.35, -0.35], "O2": [0.15, -0.15]}, "list_of_orders": [{"order": "the ground state's order (spins opposed in all of the Ni–Ni pairs at 4.67 Å and all at 5.56 Å)", "energy_meV_per_magnetic_atom": -5.4}, {"order": "spins opposed in 1/3 of the Ni–Ni pairs at 4.67 Å and 1/3 at 5.56 Å", "energy_meV_per_magnetic_atom": -5.0}, {"order": "spins opposed in 2/3 of the Ni–Ni pairs at 4.67 Å and 1/3 at 5.56 Å", "energy_meV_per_magnetic_atom": -4.6}, {"order": "spins opposed in none of the Ni–Ni pairs at 4.67 Å and all at 5.56 Å", "energy_meV_per_magnetic_atom": -2.4}, {"order": "parallel spins", "energy_meV_per_magnetic_atom": 0}]}, "ground_state": {"method": "r²SCAN+U", "program": "dft", "energy_above_hull_meV_per_atom": 113}, "notes_on_the_results": {"notes": ["By their coarse meshes of k-points, the list's energies can be several meV off.", "Spins are opposed in all of the Ni–Ni pairs at 4.67 Å and in all at 5.56 Å. The spins form alternating (001) layers, 3.2 to 4.4 Å apart.", "This is the lowest state found from nine collinear starts. The list's distances and energies, per Ni, are from rougher runs with fewer k-points, on the structure relaxed from parallel spins. With the full k-points, and relaxed only where that promised a gain, this state lies 5.4 meV per Ni below parallel spins. Relaxing this order promised next to no gain, so its structure is the one to which the parallel start relaxed. The list leaves out further states, from −1.3 up.", "The electrons with a U may settle in several states, and this is the lowest that a search found in this cell."]}}